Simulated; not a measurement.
{"formula": "Ru2CrGa", "space_group": "Fm-3m", "property": "Bader charges", "method": {"name": "r²SCAN, with Bader's analysis of the density", "program": "our DFT code", "known_error": "In our tests on over 100 crystals, our DFT code's and VASP's mean charges of an element differed by 0.01 e in the median, and by about 0.3 e at most, in perchlorates, where our DFT code's match a calculation with all the electrons."}, "notes": ["A Bader charge is not an oxidation state: in a salt it's usually smaller, and in an alloy it also counts how the atoms share the space.", "Our own script averages the atoms' charges, and gives any maximum of the density on a bond between two like atoms of a non-metal or metalloid to those atoms.", "Electrons between the atoms, as in an electride, count as an atom's unless the density has a maximum there.", "The remaining notes are on the crystal's structure and ground state.", "r²SCAN can give a metal moments that are too large, or that the real one lacks, and can choose the wrong order."], "caution": "The crystal's structure or ground state is in some doubt; see the notes after the results.", "structure": {"cell": {"a": 5.96}, "sites": [["Ru", "8c", 0.25, 0.25, 0.25], ["Cr", "4a", 0, 0, 0], ["Ga", "4b", 0.5, 0.5, 0.5]], "relaxed_in": "r²SCAN", "starting_structure": "a calculated one from the Open Quantum Materials Database"}, "values": {"mean_charges_e": {"Ru": -0.66, "Cr": 0.92, "Ga": 0.41}, "mean_basin_volumes_Å3": {"Ru": 16.2, "Cr": 9.5, "Ga": 11.0}}, "ground_state": {"method": "r²SCAN", "program": "our DFT code", "energy_above_hull_meV_per_atom": 0, "magnetic_order": "antiferromagnetic"}, "notes_on_the_results": {"notes": ["The remaining notes are on the crystal's structure and ground state.", "In its magnetic order, a distortion strains the crystal by up to 0.3%, which is averaged out in the structure that is given."]}, "run_times": {"this_property": ["Our DFT code, r²SCAN single point with Bader charges (8 atoms, 2,048 k-points, spin-polarised): 73 s on 16 vCPUs (AMD EPYC)."]}}